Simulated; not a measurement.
{"formula": "Eu(SeO3)Cl", "space_group": "Pnma", "property": "infrared spectrum", "method": {"name": "r²SCAN, from the harmonic vibrations at Γ and the Born charges, with those charges from Berry phases, and with the electronic permittivity in HSE06", "program": "dft", "known_error": "In our tests of r²SCAN on 200 measured infrared and Raman lines of 41 crystals, half of the frequencies were within 1.6% and nine in ten within 7%, soft ones worst, but no intensity was compared with a measurement; none of those tests was on a magnet."}, "notes": ["In our tests HSE06's electronic permittivity was 5% below the measured one in MnO, but 20 and 51% above it in two compounds of Eu.", "By symmetry, the optical modes are 11Ag + 7B1g + 11B2g + 7B3g, seen in Raman spectra alone; 10B1u + 6B2u + 10B3u, seen in infrared spectra alone; and 7Au, seen in neither.", "Only a few kinds of bond are examined in naming a mode's motion, so it may also stretch others.", "The magnetic order has less symmetry than the atoms, and the modes are averaged over its domains, so any splitting that it causes is left out.", "The lines are at their harmonic, transverse frequencies. Stability away from Γ wasn't calculated. Intensities are areas, averaged over directions and for a mole of the formula as it's written. A relative one has the largest as 100, and is null where symmetry forbids the line. Brackets give the direction of the field that is absorbed. Only the main shares of the kinetic energy are given.", "The remaining notes are on the crystal's structure and ground state.", "r²SCAN puts Eu's filled 4f levels too high, which narrows the gap of a compound of divalent Eu or closes it, and its volume can be 5% too small. It also binds trivalent Eu too weakly, by about 0.6 eV for each Eu atom beyond its usual error, in our test against measurement.", "Beside the open 4f shell of trivalent Ce, Eu or Yb, the gap in r²SCAN usually opens at the 4f levels, and was 4 to 8 times too narrow in our tests on five oxides.", "r²SCAN can choose the wrong magnetic order, or give one to a crystal that really has none."], "caution": "Some of these results are doubtful; see the notes after them.", "structure": {"cell": {"a": 7.311, "b": 7.104, "c": 8.96}, "sites": [["Eu", "4c", 0.1107, 0.25, 0.0402], ["Se", "4c", 0.2139, 0.25, 0.6345], ["Cl", "4c", 0.453, 0.25, 0.1794], ["O", "4c", 0.2567, 0.25, 0.8186], ["O", "8d", 0.1422, 0.5754, 0.0715]], "relaxed_in": "r²SCAN", "starting_structure": "a calculated one from the Materials Project"}, "values": {"infrared_active_lines": 26, "strongest_line_cm-1": 698, "its_intensity_km_per_mol": 1193, "total_intensity_km_per_mol": 4206, "highest_polar_longitudinal_frequency_cm-1": 891, "lines": [{"frequency_cm-1": 33, "symmetry": "Au", "relative_intensity": null, "raman_active": false, "kinetic_energy": "Eu 35%, Se 34%, Cl 17%"}, {"frequency_cm-1": 52, "symmetry": "B2g", "relative_intensity": null, "raman_active": true, "kinetic_energy": "Eu 44%, Se 26%, Cl 17%"}, {"frequency_cm-1": 55, "symmetry": "B2u (∥ b)", "relative_intensity": 0, "raman_active": false, "kinetic_energy": "Cl 51%, O 46%"}, {"frequency_cm-1": 56, "symmetry": "B3g", "relative_intensity": null, "raman_active": true, "kinetic_energy": "Cl 81%"}, {"frequency_cm-1": 57, "symmetry": "Ag", "relative_intensity": null, "raman_active": true, "kinetic_energy": "Se 45%, O 23%, Eu 22%", "motion": "shifts SeO₃ groups"}, {"frequency_cm-1": 61, "symmetry": "B1u (∥ c)", "relative_intensity": 0, "raman_active": false, "kinetic_energy": "Eu 50%, Se 22%, O 17%"}, {"frequency_cm-1": 64, "symmetry": "Au", "relative_intensity": null, "raman_active": false, "kinetic_energy": "Cl 74%, Eu 19%"}, {"frequency_cm-1": 68, "symmetry": "B1g", "relative_intensity": null, "raman_active": true, "kinetic_energy": "Cl 91%"}, {"frequency_cm-1": 77, "symmetry": "Ag", "relative_intensity": null, "raman_active": true, "kinetic_energy": "Eu 73%"}, {"frequency_cm-1": 78, "symmetry": "B3u (∥ a)", "relative_intensity": 2, "raman_active": false, "kinetic_energy": "Se 40%, Eu 26%, Cl 20%"}, {"frequency_cm-1": 84, "symmetry": "B3g", "relative_intensity": null, "raman_active": true, "kinetic_energy": "O 38%, Se 31%, Eu 27%"}, {"frequency_cm-1": 88, "symmetry": "B2u (∥ b)", "relative_intensity": 3, "raman_active": false, "kinetic_energy": "O 54%, Cl 35%", "motion": "turns SeO₃ groups"}, {"frequency_cm-1": 89, "symmetry": "B1g", "relative_intensity": null, "raman_active": true, "kinetic_energy": "Se 45%, Eu 27%, O 20%"}, {"frequency_cm-1": 99, "symmetry": "B2g", "relative_intensity": null, "raman_active": true, "kinetic_energy": "Eu 62%, Cl 18%"}, {"frequency_cm-1": 100, "symmetry": "Ag", "relative_intensity": null, "raman_active": true, "kinetic_energy": "Cl 66%, Se 16%"}, {"frequency_cm-1": 104, "symmetry": "B3u (∥ a)", "relative_intensity": 0, "raman_active": false, "kinetic_energy": "Cl 65%, Se 20%"}, {"frequency_cm-1": 107, "symmetry": "B2g", "relative_intensity": null, "raman_active": true, "kinetic_energy": "Se 40%, O 32%, Eu 27%"}, {"frequency_cm-1": 107, "symmetry": "B1u (∥ c)", "relative_intensity": 0, "raman_active": false, "kinetic_energy": "O 43%, Se 36%, Eu 19%"}, {"frequency_cm-1": 113, "symmetry": "B3g", "relative_intensity": null, "raman_active": true, "kinetic_energy": "O 69%", "motion": "turns SeO₃ groups"}, {"frequency_cm-1": 121, "symmetry": "B1g", "relative_intensity": null, "raman_active": true, "kinetic_energy": "O 92%", "motion": "turns SeO₃ groups"}, {"frequency_cm-1": 132, "symmetry": "Au", "relative_intensity": null, "raman_active": false, "kinetic_energy": "O 44%, Eu 26%, Se 26%"}, {"frequency_cm-1": 135, "symmetry": "B1u (∥ c)", "relative_intensity": 0, "raman_active": false, "kinetic_energy": "Cl 82%"}, {"frequency_cm-1": 139, "symmetry": "B2g", "relative_intensity": null, "raman_active": true, "kinetic_energy": "Cl 67%, Eu 15%"}, {"frequency_cm-1": 144, "symmetry": "Ag", "relative_intensity": null, "raman_active": true, "kinetic_energy": "Eu 76%, Cl 16%"}, {"frequency_cm-1": 148, "symmetry": "B2u (∥ b)", "relative_intensity": 5, "raman_active": false, "kinetic_energy": "Eu 38%, Se 37%, O 24%"}, {"frequency_cm-1": 150, "symmetry": "B3u (∥ a)", "relative_intensity": 0, "raman_active": false, "kinetic_energy": "Eu 74%"}, {"frequency_cm-1": 163, "symmetry": "Au", "relative_intensity": null, "raman_active": false, "kinetic_energy": "O 82%", "motion": "turns SeO₃ groups"}, {"frequency_cm-1": 169, "symmetry": "B2g", "relative_intensity": null, "raman_active": true, "kinetic_energy": "O 46%, Eu 32%, Se 21%"}, {"frequency_cm-1": 176, "symmetry": "B1g", "relative_intensity": null, "raman_active": true, "kinetic_energy": "Eu 63%, O 19%, Se 18%"}, {"frequency_cm-1": 184, "symmetry": "B3g", "relative_intensity": null, "raman_active": true, "kinetic_energy": "Eu 64%, Se 20%, O 16%"}, {"frequency_cm-1": 184, "symmetry": "Ag", "relative_intensity": null, "raman_active": true, "kinetic_energy": "Se 50%, O 31%, Cl 16%"}, {"frequency_cm-1": 191, "symmetry": "B3u (∥ a)", "relative_intensity": 11, "raman_active": false, "kinetic_energy": "Eu 37%, Se 33%, O 24%"}, {"frequency_cm-1": 196, "symmetry": "B1u (∥ c)", "relative_intensity": 2, "raman_active": false, "kinetic_energy": "O 45%, Eu 40%"}, {"frequency_cm-1": 202, "symmetry": "B1u (∥ c)", "relative_intensity": 29, "raman_active": false, "kinetic_energy": "Eu 36%, O 31%, Se 19%"}, {"frequency_cm-1": 207, "symmetry": "B3u (∥ a)", "relative_intensity": 0, "raman_active": false, "kinetic_energy": "Cl 58%, O 29%"}, {"frequency_cm-1": 211, "symmetry": "Ag", "relative_intensity": null, "raman_active": true, "kinetic_energy": "O 81%", "motion": "turns SeO₃ groups"}, {"frequency_cm-1": 216, "symmetry": "B2g", "relative_intensity": null, "raman_active": true, "kinetic_energy": "O 44%, Se 42%", "motion": "shifts SeO₃ groups"}, {"frequency_cm-1": 216, "symmetry": "Ag", "relative_intensity": null, "raman_active": true, "kinetic_energy": "Cl 66%"}, {"frequency_cm-1": 224, "symmetry": "B3u (∥ a)", "relative_intensity": 6, "raman_active": false, "kinetic_energy": "O 65%, Cl 30%"}, {"frequency_cm-1": 230, "symmetry": "B1u (∥ c)", "relative_intensity": 2, "raman_active": false, "kinetic_energy": "Cl 75%, Se 17%"}, {"frequency_cm-1": 230, "symmetry": "B2g", "relative_intensity": null, "raman_active": true, "kinetic_energy": "Cl 94%"}, {"frequency_cm-1": 263, "symmetry": "Au", "relative_intensity": null, "raman_active": false, "kinetic_energy": "O 79%", "motion": "stretches Eu–O"}, {"frequency_cm-1": 269, "symmetry": "B3g", "relative_intensity": null, "raman_active": true, "kinetic_energy": "O 94%", "motion": "turns SeO₃ groups"}, {"frequency_cm-1": 273, "symmetry": "B1g", "relative_intensity": null, "raman_active": true, "kinetic_energy": "O 94%", "motion": "turns SeO₃ groups"}, {"frequency_cm-1": 274, "symmetry": "B2u (∥ b)", "relative_intensity": 14, "raman_active": false, "kinetic_energy": "O 87%", "motion": "turns SeO₃ groups"}, {"frequency_cm-1": 316, "symmetry": "Au", "relative_intensity": null, "raman_active": false, "kinetic_energy": "O 92%", "motion": "bends SeO₃ groups"}, {"frequency_cm-1": 328, "symmetry": "B1g", "relative_intensity": null, "raman_active": true, "kinetic_energy": "O 87%", "motion": "bends SeO₃ groups"}, {"frequency_cm-1": 329, "symmetry": "B2u (∥ b)", "relative_intensity": 3, "raman_active": false, "kinetic_energy": "O 91%", "motion": "bends SeO₃ groups"}, {"frequency_cm-1": 329, "symmetry": "B3g", "relative_intensity": null, "raman_active": true, "kinetic_energy": "O 88%", "motion": "bends SeO₃ groups"}, {"frequency_cm-1": 410, "symmetry": "Ag", "relative_intensity": null, "raman_active": true, "kinetic_energy": "O 76%, Se 22%", "motion": "bends SeO₃ groups"}, {"frequency_cm-1": 417, "symmetry": "B3u (∥ a)", "relative_intensity": 11, "raman_active": false, "kinetic_energy": "O 72%, Se 25%", "motion": "bends SeO₃ groups"}, {"frequency_cm-1": 424, "symmetry": "B1u (∥ c)", "relative_intensity": 2, "raman_active": false, "kinetic_energy": "O 81%, Se 17%", "motion": "bends SeO₃ groups"}, {"frequency_cm-1": 426, "symmetry": "B2g", "relative_intensity": null, "raman_active": true, "kinetic_energy": "O 84%", "motion": "bends SeO₃ groups"}, {"frequency_cm-1": 464, "symmetry": "Ag", "relative_intensity": null, "raman_active": true, "kinetic_energy": "O 83%, Se 17%", "motion": "bends SeO₃ groups"}, {"frequency_cm-1": 474, "symmetry": "B3u (∥ a)", "relative_intensity": 19, "raman_active": false, "kinetic_energy": "O 81%, Se 18%", "motion": "bends SeO₃ groups"}, {"frequency_cm-1": 480, "symmetry": "B2g", "relative_intensity": null, "raman_active": true, "kinetic_energy": "O 81%, Se 19%", "motion": "bends SeO₃ groups"}, {"frequency_cm-1": 489, "symmetry": "B1u (∥ c)", "relative_intensity": 4, "raman_active": false, "kinetic_energy": "O 81%, Se 18%", "motion": "bends SeO₃ groups"}, {"frequency_cm-1": 644, "symmetry": "Au", "relative_intensity": null, "raman_active": false, "kinetic_energy": "O 83%, Se 17%", "motion": "stretches Se–O antisymmetrically"}, {"frequency_cm-1": 644, "symmetry": "B2u (∥ b)", "relative_intensity": 98, "raman_active": false, "kinetic_energy": "O 83%, Se 17%", "motion": "stretches Se–O antisymmetrically"}, {"frequency_cm-1": 685, "symmetry": "B3g", "relative_intensity": null, "raman_active": true, "kinetic_energy": "O 86%", "motion": "stretches Se–O antisymmetrically"}, {"frequency_cm-1": 689, "symmetry": "B1g", "relative_intensity": null, "raman_active": true, "kinetic_energy": "O 85%", "motion": "stretches Se–O antisymmetrically"}, {"frequency_cm-1": 698, "symmetry": "B1u (∥ c)", "relative_intensity": 100, "raman_active": false, "kinetic_energy": "O 84%, Se 16%", "motion": "stretches Se–O antisymmetrically"}, {"frequency_cm-1": 718, "symmetry": "Ag", "relative_intensity": null, "raman_active": true, "kinetic_energy": "O 85%, Se 15%", "motion": "stretches Se–O antisymmetrically"}, {"frequency_cm-1": 745, "symmetry": "B3u (∥ a)", "relative_intensity": 14, "raman_active": false, "kinetic_energy": "O 86%", "motion": "stretches Se–O antisymmetrically"}, {"frequency_cm-1": 790, "symmetry": "B2g", "relative_intensity": null, "raman_active": true, "kinetic_energy": "O 86%", "motion": "stretches Se–O antisymmetrically"}, {"frequency_cm-1": 832, "symmetry": "B3u (∥ a)", "relative_intensity": 1, "raman_active": false, "kinetic_energy": "O 92%", "motion": "stretches Se–O symmetrically"}, {"frequency_cm-1": 840, "symmetry": "B1u (∥ c)", "relative_intensity": 24, "raman_active": false, "kinetic_energy": "O 91%", "motion": "stretches Se–O symmetrically"}, {"frequency_cm-1": 843, "symmetry": "Ag", "relative_intensity": null, "raman_active": true, "kinetic_energy": "O 92%", "motion": "stretches Se–O symmetrically"}, {"frequency_cm-1": 846, "symmetry": "B2g", "relative_intensity": null, "raman_active": true, "kinetic_energy": "O 90%", "motion": "stretches Se–O"}]}, "ground_state": {"method": "r²SCAN", "program": "dft", "energy_above_hull_meV_per_atom": 0, "magnetic_order": "antiferromagnetic", "kind_of_order_is_decided_in_this_method": false}, "notes_on_the_results": {"notes": ["The second strongest line, at 644 cm⁻¹, is 98% as strong as the strongest, so a small error could make them change places.", "The Born charges, as means over directions and each element's atoms, are 4.20 for Eu, 3.16 for Se, −1.31 for Cl and −2.02 for O. A line's dipole needn't follow from the mean Born charges, since their principal values run from 1.96 to 4.43 for Se, from −2.32 to −0.71 for Cl and from −4.40 to −0.72 for O.", "The remaining notes are on the crystal's structure and ground state.", "Its Eu has a moment of about 6 μB, which marks it as trivalent, or nearly so. The real trivalent ion has no moment in its ground state, since its orbital moment, which is left out here, cancels its spin. r²SCAN also puts its one empty majority-spin 4f level at or just above the Fermi level, which closes any real gap or makes it far too narrow.", "The magnetic order is undecided, since the states that were compared may fill their orbitals differently.", "In its magnetic order, a distortion strains the crystal by up to 0.4% and shifts atoms by up to 0.03 Å, which is averaged out in the structure that is given."]}, "run_times": {"this_property": ["r²SCAN finite-difference Γ-point phonons with their ground state (48 atoms, 48 k-points, spin-polarised): 71 min on 16 vCPUs (AMD EPYC).", "r²SCAN single point with Berry-phase polarisation, 37 runs (48 atoms, 80 k-points, spin-polarised): 73 s to 6.8 min each on 16 vCPUs (AMD EPYC), summing to 2.8 h.", "HSE06 single point (48 atoms, 12 k-points, spin-polarised): 3.6 min on 16 vCPUs (AMD EPYC).", "HSE06 DFPT permittivity and Born charges with their ground state (48 atoms, 12 k-points, further k-points of its own for the field's response, spin-polarised): 33 min on 32 vCPUs (AMD EPYC).", "Together these used 82 vCPU-hours."]}}